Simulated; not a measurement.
{"formula": "Hf5Rh4Pd", "space_group": "P4/mmm", "property": "Bader charges", "method": {"name": "r²SCAN, with Bader's analysis of the density", "program": "our DFT code", "known_error": "In our tests on over 100 crystals, our DFT code's and VASP's mean charges of an element differed by 0.01 e in the median, and by about 0.3 e at most, in perchlorates, where our DFT code's match a calculation with all the electrons."}, "notes": ["A Bader charge is not an oxidation state: in a salt it's usually smaller, and in an alloy it also counts how the atoms share the space.", "Our own script averages the atoms' charges, and gives any maximum of the density on a bond between two like atoms of a non-metal or metalloid to those atoms.", "Electrons between the atoms, as in an electride, count as an atom's unless the density has a maximum there.", "The values leave out spin–orbit coupling."], "structure": {"cell": {"a": 3.266, "c": 16.33}, "sites": [["Hf", "1a", 0, 0, 0], ["Hf", "2g", 0, 0, 0.1972], ["Hf", "2g", 0, 0, 0.3952], ["Rh", "2h", 0.5, 0.5, 0.0972], ["Rh", "2h", 0.5, 0.5, 0.2936], ["Pd", "1d", 0.5, 0.5, 0.5]], "relaxed_in": "r²SCAN", "starting_structure": "a calculated one from the Alexandria database"}, "values": {"mean_charges_e": {"Hf": 1.61, "Rh": -1.63, "Pd": -1.51}, "mean_basin_volumes_Å3": {"Hf": 13.5, "Rh": 21.2, "Pd": 21.7}}, "ground_state": {"method": "r²SCAN", "program": "our DFT code", "energy_above_hull_meV_per_atom": 68, "magnetic_order": "none"}, "run_times": {"this_property": ["Our DFT code, r²SCAN single point with Bader charges (10 atoms, 484 k-points): 47 s on 4 vCPUs (Intel Xeon)."]}}